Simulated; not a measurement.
{"formula": "FeCo2Al8", "space_group": "Immm", "property": "magnetocrystalline anisotropy and orbital moments", "method": {"name": "r²SCAN with spin–orbit coupling, in the projected form, by second variation, summed by tetrahedra", "program": "dft", "known_error": "On 20 ferromagnetic metals in our tests, given their measured structures and orders, it had the measured easy direction for 16 and the anisotropy constant within a factor of two for 10, but another order can reverse its sign. r²SCAN has no unique form for spins that can tilt. On 60 random magnets with small cells, in the DFT code but with smearing, older PAW data and coarser k-meshes, the spin–orbit part in its multicollinear form, which we trust less, differed from the projected form's by a median of 21%, and had the other sign for 6. In the projected form, second variation came within 10% of self-consistent runs for 56 of the 58 of those that had both."}, "notes": ["The anisotropy is for 0 K, and includes the dipolar energy. We haven't tested the orbital moments against measurements.", "The remaining notes are on the crystal's structure and ground state.", "r²SCAN puts the magnetic metals Cr, Fe and Co too low in energy beside many of their compounds, so one that has been made can seem unstable, most of all where that element is among its competing phases.", "r²SCAN can give a metal moments that are too large, or that the real one lacks, and can choose the wrong order."], "structure": {"cell": {"a": 3.939, "b": 7.107, "c": 10.679}, "sites": [["Fe", "2a", 0, 0, 0], ["Co", "4i", 0, 0, 0.2987], ["Al", "4h", 0, 0.18, 0.5], ["Al", "4j", 0.5, 0, 0.14], ["Al", "8l", 0, 0.2819, 0.1614]], "relaxed_in": "r²SCAN", "starting_structure": "a calculated one from the Alexandria database"}, "values": {"anisotropy_constant_MJ_per_m3": 0.021, "anisotropy_energy_meV_per_magnetic_atom": 0.02, "easy_axis": "b", "hard_axis": "[1 0 0.29]", "direction_is_clear_of_the_k_point_error": true, "orbital_moments_μB": {"spins along b": {"Fe": 0.023}, "spins along [1 0 −0.47]": {"Fe": 0.029}}}, "ground_state": {"method": "r²SCAN", "program": "dft", "energy_above_hull_meV_per_atom": 61, "magnetic_order": "antiferromagnetic"}, "notes_on_the_results": {"notes": ["In the calculated order, spins are opposed in all of the Fe–Fe pairs at 3.94 Å. The real crystal's pattern can be another.", "Spin–orbit coupling is added to the collinear state by second variation. In r²SCAN the spin moments within atomic spheres are Fe ±1.73, Co ±0.06 μB.", "The easiest direction is b. Spins along [1 0 −0.47] cost 0.0199 meV per magnetic atom more, and along [1 0 0.29], the hardest, 0.0321. The barrier between the first two is K = 0.0213 MJ/m³, to within about 0.0007 from the k-points and how they are summed. The order has less symmetry than the crystal, and this is for the domain whose spins are reversed by the shortest step along [1 1 −1] and kept by that along [111].", "In meV per magnetic atom, the energy along [1 0 −0.47] less that along b is made of +0.0181 from spin–orbit coupling in second variation with smearing, −0.0011 from removing the smearing and +0.0029 from the dipolar fields between the atoms (without a sample's shape). Half the change in each element's spin–orbit energy is Fe +0.0335, Co −0.0138, Al −0.0017. That splits what two elements cause together equally between them, and would add up to the first part if second order were exact.", "Orbital moments are means over a site's atoms, projected on orthogonalised (Löwdin) atomic orbitals, in second variation, and positive where parallel to the atom's spin.", "The dipolar part is summed over the spin density of the run without spin–orbit coupling. It leaves out each atom's field on itself, taking an atom to be all the points that lie nearest to it. With touching spheres as the atoms, it would be +0.0028 meV per magnetic atom, in place of +0.0029.", "In its projected form, r²SCAN sees the spin density only along the direction that is being tested, so a tilt of the spins away from that direction has no exchange field.", "The finest k-mesh has 1,152 points. The directions' energies are summed on it by tetrahedra, which have no smearing but converge more slowly with the k-mesh. The density, the spin and orbital moments and the elements' shares have a Gaussian smearing of 0.1 eV. The PAW data and the cutoff, of 561 eV, are the defaults of the DFT code."]}, "run_times": {"this_property": ["r²SCAN single point (22 atoms, 144 k-points, spin-polarised): 15 s on 8 vCPUs (Intel Xeon).", "NumPy and SciPy, dipolar sum over the spin density: 5 s on 8 vCPUs (Intel Xeon).", "r²SCAN single point with force-theorem magnetic anisotropy, continued from the converged state (22 atoms, 144 k-points, 1,152-point k-mesh for the non-self-consistent bands, spin-polarised): 5.1 min on 8 vCPUs (Intel Xeon).", "Together these used 44 vCPU-minutes."]}}